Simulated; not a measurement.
{"formula": "DyPtAl", "space_group": "Pnma", "property": "Bader charges", "method": {"name": "r²SCAN, with Bader's analysis of the density", "program": "our DFT code", "known_error": "In our tests on ten compounds of lanthanides with 4f in the core, our DFT code's charge on the lanthanide was 0.03 to 0.08 e higher than VASP's, and no other element's differed by more."}, "notes": ["A Bader charge is not an oxidation state: in a salt it's usually smaller, and in an alloy it also counts how the atoms share the space.", "Our own script averages the atoms' charges, and gives any maximum of the density on a bond between two like atoms of a non-metal or metalloid to those atoms.", "Electrons between the atoms, as in an electride, count as an atom's unless the density has a maximum there.", "The values leave out spin–orbit coupling.", "The remaining notes are on the crystal's structure and ground state.", "Dy is calculated as trivalent, with its 4f electrons held in the core, so their moment and levels are left out. Its PAW file is pslibrary's, regenerated with an added f projector that was set by agreement with VASP.", "The ground state's values with spin–orbit coupling are our DFT code's without it, plus the changes that VASP finds in r²SCAN, since our DFT code can't add it with our PAW files that hold 4f electrons in the core."], "caution": "The crystal's structure or ground state is in some doubt; see the notes after the results.", "structure": {"cell": {"a": 6.876, "b": 4.403, "c": 7.711}, "sites": [["Dy", "4c", 0.0296, 0.25, 0.1811], ["Pt", "4c", 0.2726, 0.25, 0.8833], ["Al", "4c", 0.1437, 0.25, 0.5638]], "relaxed_in": "r²SCAN", "starting_structure": "a calculated one from the Materials Project"}, "values": {"mean_charges_e": {"Dy": 1.59, "Pt": -3.1, "Al": 1.51}, "mean_basin_volumes_Å3": {"Dy": 16.2, "Pt": 32.9, "Al": 9.2}}, "ground_state": {"method": "r²SCAN", "program": "our DFT code", "energy_above_hull_meV_per_atom": 0, "magnetic_order_without_4f_moments": "none"}, "notes_on_the_results": {"notes": ["The remaining notes are on the crystal's structure and ground state.", "Learned potentials relaxed some other structures of this formula and put them higher, and DFT didn't calculate them, so one may still be lower."]}, "run_times": {"this_property": ["Our DFT code, r²SCAN single point with Bader charges (12 atoms, 400 k-points): 17 s on 16 vCPUs (AMD EPYC)."]}}